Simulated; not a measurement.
{"formula": "NiAl2O4", "space_group": "P4_122", "property": "band gap and magnetic moments under pressure", "method": {"name": "r²SCAN+U (U = 2.4 eV on Ni), from cells of slightly less and more volume with the shape and atoms relaxed, at 0 K", "program": "dft", "known_error": "In our tests of r²SCAN on nine mostly stiff crystals without moments, the gap's dE/d ln V was on average 1.0 eV from the measured one and its dE/dP 7 meV per GPa, though a soft crystal's error per GPa can be many times that, and those tests say nothing of a magnet's slopes."}, "notes": ["The remaining notes are on the crystal's structure and ground state.", "In our tests on oxides of divalent Mn or Ni, the gap in r²SCAN with a U was mostly too narrow, by up to 1.8 eV.", "r²SCAN+U can choose the wrong magnetic order, or give one to a crystal that really has none."], "values": {"gap_slope_with_pressure_meV_per_GPa": 4.8, "gap_slope_with_log_volume_eV": -1.08, "least_direct_gap_slope_with_log_volume_eV": -1.03, "log_moment_slope_with_log_volume": 0.01, "hydrostatic_bulk_modulus_GPa": 228}, "structure": {"cell": {"a": 5.699, "c": 7.998}, "sites": [["Ni", "4a", 0, 0.247, 0], ["Al", "4b", 0.5, 0.2457, 0], ["Al", "4c", 0.2551, 0.2551, 0.375], ["O", "8d", 0.0103, 0.2671, 0.7428], ["O", "8d", 0.2662, 0.4915, 0.9883]], "relaxed_in": "r²SCAN+U (U = 2.4 eV on Ni)", "starting_structure": "a calculated one from the Open Quantum Materials Database"}, "ground_state": {"method": "r²SCAN+U", "program": "dft", "energy_above_hull_meV_per_atom": 0, "band_gap_eV": 4.34, "magnetic_order": "antiferromagnetic"}, "notes_on_the_results": {"notes": ["With 2% less and more volume (steps of 0.02 in ln V), and the shape and atoms relaxed, in the same magnetic order, the pressure changes by +4.74 and −4.37 GPa, which is a bulk modulus of 228 GPa. Each 1% of volume changes a by 0.33% and c by 0.35%.", "The r²SCAN+U gap changes by +20 meV when squeezed and by −23 meV when stretched, so dE/d ln V is −1.08 eV and dE/dP is 4.8 meV per GPa.", "The least direct gap changes by +19 meV when squeezed and by −22 meV when stretched, so its dE/d ln V is −1.03 eV and its dE/dP is 4.5 meV per GPa.", "The integral of the spin density's size, which is 0.29 μB per atom, changes by −0.03% when squeezed and by +0.03% when stretched, so d ln m/d ln V is 0.01."]}, "run_times": {"this_property": ["r²SCAN+U relaxation in a fixed cell, 5 runs (56 atoms, 5×5×5 k-mesh, spin-polarised): from 84 s (2 steps) to 2.1 min (4 steps) on 16 vCPUs (AMD EPYC), summing to 8.8 min.", "r²SCAN+U single point with band energies, 3 runs (56 atoms, 5×5×5 k-mesh, bands at 28 k-points, spin-polarised): 55 to 90 s each on 16 vCPUs (AMD EPYC), summing to 3.5 min.", "Together these used 3.3 vCPU-hours."]}}